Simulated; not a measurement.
{"formula": "AuRhSe2", "space_group": "R-3m", "property": "band gap", "method": {"name": "HSE06, without phonons or spin–orbit coupling, but for the values that name the coupling", "program": "dft"}, "notes": ["HSE06's band edges were sought on its k-mesh, at points where the ground state's bands lie at or near their edges, and where its own levels pointed to a narrower gap. So a place that symmetry doesn't fix is usually taken from those bands, and is only rough.", "The change that spin–orbit coupling makes to the gap is from HSE06 made self-consistent with it.", "Coordinates of k are in the reciprocal axes of the conventional cell."], "structure": {"cell": {"a": 3.721, "c": 21.993}, "sites": [["Au", "3a", 0, 0, 0], ["Rh", "3b", 0, 0, 0.5], ["Se", "6c", 0, 0, 0.11]], "relaxed_in": "r²SCAN", "starting_structure": "a calculated one from the Alexandria database"}, "values": {"band_gap_eV": 0.84, "gap_type": "indirect", "valence_top_at": "zone-boundary point k = (0, 0, 1.5)", "conduction_bottom_at": "near k = (0, 0.33, 0.85)", "least_direct_gap_eV": 1.98, "least_direct_gap_at": "near k = (0, 0.29, 1)", "band_gap_with_spin_orbit_eV": 0.61, "least_direct_gap_with_spin_orbit_eV": 1.89}, "ground_state": {"method": "r²SCAN", "program": "dft", "energy_above_hull_meV_per_atom": 15, "band_gap_eV": 0.35, "band_gap_with_spin_orbit_eV": 0.17, "magnetic_order": "none"}, "notes_on_the_results": {"on_the_method": {"known_error": "In our tests on 13 compounds of Ru, Rh or Os without moments, to which it gave under 2.3 eV, HSE06's gap was always wider than the measured one, by 0.35 eV on average."}}, "run_times": {"this_property": ["HSE06 single point with band energies, 2 runs (4 atoms): 8 s (49 k-points, bands at 2 k-points) and 23 s (196 k-points, bands at 3 k-points) on 16 vCPUs (AMD EPYC).", "HSE06 single point (4 atoms, 196 k-points): 21 s on 16 vCPUs (AMD EPYC).", "HSE06+SOC single point with band energies (4 atoms, 49 k-points, bands at 2 k-points): 36 s on 16 vCPUs (AMD EPYC).", "Together these used 23 vCPU-minutes."]}}